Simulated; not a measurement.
{"formula": "MgNi2Sn", "space_group": "Fm-3m", "property": "surface energy and work function", "of": {"face": "(1 1 1)", "termination": "half a plane of Mg, with Ni at 0.88 Å beneath it as cut"}, "method": {"name": "r²SCAN on a slab", "program": "dft", "known_error": "In our r²SCAN tests, work functions were 0.2 eV too low on average and up to 0.7 (37 faces of 16 crystals), and five elements' mean surface energies within 21% of measurement; compounds' are untested."}, "notes": ["The slab has no spin, so any moment that Ni would take up at the face is left out.", "The surface stress is rough: in our test on one face of a metal, it went from 0.8 to 1.9 N/m with the mesh and the thickness.", "The cut leaves half of one plane on each side, and a face that ends in a whole plane can have very different values.", "The cut breaks 24.7 Mg–Ni (2.65 Å), 18.6 Mg–Sn (3.05 Å), 18.6 Ni–Ni (3.05 Å) and 12.4 Ni–Sn (2.65 Å) bonds per nm², for the two new faces together.", "The slab is bare and stoichiometric. A learned potential (PET-OMat) chose its cut and starting positions, from which r²SCAN relaxed it. A reconstruction may have been missed, and no other thickness was tried.", "The values leave out spin–orbit coupling."], "structure": {"cell": {"a": 6.11}, "sites": [["Mg", "4a", 0, 0, 0], ["Ni", "8c", 0.25, 0.25, 0.25], ["Sn", "4b", 0.5, 0.5, 0.5]], "relaxed_in": "r²SCAN", "starting_structure": "a measured one from the Crystallography Open Database", "slab": {"atoms": 32, "thickness_A": 14.1, "surface_cell": {"a": 4.32, "b": 7.48, "gamma": 90.0}}}, "values": {"surface_energy_J_per_m2": 1.46, "work_function_eV": 3.47, "tensile_surface_stress_averaged_over_directions_N_per_m": 1.3, "outer_atoms_move_out_from_slab_middle_A": {"Mg": -0.07}}, "ground_state": {"method": "r²SCAN", "program": "dft", "energy_above_hull_meV_per_atom": 14, "magnetic_order": "none"}, "notes_on_the_results": {"notes": ["Another cut of this face gives 1.37 J/m², as the mean of its two sides."]}, "run_times": {"this_property": ["The learned potential PET-OMat, first guess at the structure, which DFT may not use (4 atoms): 10 s on 4 vCPUs (AMD EPYC).", "The learned potential PET-OMat, screening and relaxations of candidate slabs, 3 runs (at most 112 atoms): from 28 s (1 face) to 71 s (8 faces) on 16 vCPUs, summing to 2.3 min.", "r²SCAN relaxation in a fixed cell (28 atoms, 54 k-points, cell with vacuum, 4 steps): 2.4 min on 4 vCPUs (Intel Xeon Platinum 8488C).", "r²SCAN single point, 3 runs: from 29 s (4 atoms, 3,211 k-points) to 96 s (28 atoms, 117 k-points, cell with vacuum) on 4 vCPUs, summing to 2.6 min.", "r²SCAN relaxation in a fixed cell, 4 runs (cell with vacuum): from 13 s (16 atoms, 81 k-points, 4 steps) to 46 s (40 atoms, 45 k-points, 4 steps) on 16 vCPUs (AMD EPYC), summing to 1.8 min.", "r²SCAN single point, 2 runs: 32 s (4 atoms, 3,718 k-points) and 42 s (16 atoms, 169 k-points, cell with vacuum) on 4 vCPUs (AMD EPYC).", "r²SCAN single point, 5 runs: from 22 s (20 atoms, 169 k-points, cell with vacuum) to 58 s (40 atoms, 91 k-points, cell with vacuum) on 16 vCPUs (AMD EPYC), summing to 3.4 min.", "Together these used 2.4 vCPU-hours.", "These runs were for 5 cuts of its faces together."]}}